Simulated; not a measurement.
{"formula": "BaSnS2", "space_group": "P2_1/c", "property": "relaxed structure and ground state", "method": {"name": "vdW-DF3-opt2", "program": "VASP 6.6.1", "in_general": "The crystal is relaxed with density functional theory in VASP, a plane-wave PAW code, using vdW-DF3-opt2, a nonlocal van der Waals functional, with spin. DFT starts from a learned potential's guess (PET-MAD or PET-OMat) where that lies near the starting structure, and from the starting structure too where the guess goes far. A few collinear magnetic orders are tried wherever a moment survives, and the relaxation keeps the starting symmetry unless such an order lowers it. All this is at 0 K, for perfectly ordered crystals, without zero-point energy, spin–orbit coupling or a Hubbard U. VASP gives the energies, forces and stresses, and our own optimiser moves the atoms and the cell, with the stress corrected for the finite cutoff."}, "values": {"volume_Å3_per_atom": 28.62, "density_g_per_cm3": 4.64, "formation_energy_eV_per_atom": -1.418, "band_gap_eV": 1.7, "least_direct_gap_eV": 1.78, "magnetic_order": "none"}, "structure": {"cell": {"a": 6.094, "b": 12.126, "c": 6.241, "beta": 96.85}, "sites": [["Ba", "4e", 0.0602, 0.1204, 0.2623], ["Sn", "4e", 0.4569, 0.6301, 0.6977], ["S", "4e", 0.1207, 0.1241, 0.7686], ["S", "4e", 0.4282, 0.658, 0.1133]], "relaxed_in": "vdW-DF3-opt2", "starting_structure": "a measured one from the Crystallography Open Database", "before_relaxation": {"space_group": "P2_1/c", "cell": {"a": 6.085, "b": 12.14, "c": 6.236, "beta": 97.06}, "sites": [["Ba", "4e", 0.0567, 0.1204, 0.2589], ["Sn", "4e", 0.4588, 0.6307, 0.6982], ["S", "4e", 0.1249, 0.1239, 0.7668], ["S", "4e", 0.4301, 0.6619, 0.1084]]}}, "measured": ["Measured at an unlisted temperature: a = 6.085 Å, b = 12.140 Å, c = 6.236 Å and β = 97.06° (Iglesias and Steinfink, Acta Crystallographica B 29, 1480, 1973; COD 2106986). The relaxed volume is 0.2% larger. In the measured cell, the relaxed fractional coordinates put every atom within 0.06 Å of its measured place."], "notes_on_the_results": {"notes": ["Relaxed BaSnS₂: space group P2_1/c, 16 atoms in the primitive cell, 28.62 Å³ per atom, 4.64 g/cm³", "Neighbours: Ba has 6 S at 3.12 to 3.20 Å. Sn has 3 S (1 at 2.56, 1 at 2.62 and 1 at 2.64 Å) [SnS₃ trigonal pyramid]. S1 has 1 Sn at 2.56 Å and 4 Ba at 3.12 to 3.16 Å. S2 has 2 Sn at 2.62 and 2.64 Å (108° apart) and 2 Ba at 3.16 and 3.20 Å. The shortest Ba–Sn distance is 3.93 Å.", "Formation energy: −1.418 eV per atom, from bcc Ba (space group Im-3m), white Sn (space group I4_1/amd; vdW-DF3-opt2 puts this form 13 meV per atom lower than grey Sn) and orthorhombic S₈ (space group Fddd).", "Magnetism: no moments survive from a start with parallel spins.", "Band gap (vdW-DF3-opt2): 1.70 eV, indirect, from a point near k = (0.46, 0, −0.36) to the zone-boundary point k = (0.5, 0, 0). The least direct gap is 1.78 eV, at a point near k = (0.5, 0, −0.37). Here k is in the reciprocal axes of the conventional cell."]}, "run_times": {"this_calculation": ["VASP, vdW-DF3-opt2 single point, 2 runs (16 atoms): 58 s (12 k-points, spin-polarised, light settings) and 2.1 min (48 k-points) on 32 vCPUs (AMD EPYC).", "The learned potential PET-OMat, finite-difference Hessian to precondition DFT's relaxation, 2 runs (16 atoms): 10 to 11 s each on 4 vCPUs (AMD EPYC).", "VASP, vdW-DF3-opt2 relaxation, 2 runs (16 atoms): 3.8 min (12 k-points, 5 steps) and 5.0 min (48 k-points, 3 steps) on 32 vCPUs (AMD EPYC).", "VASP, vdW-DF3-opt2 single point with band energies (16 atoms, 20 k-points, bands at 205 k-points): 12 min on 32 vCPUs (AMD EPYC).", "Together these used 13 vCPU-hours."]}}